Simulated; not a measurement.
{"formula": "ZnS", "space_group": "P6_3mc", "property": "the gap in a hybrid made for molecules, with unscreened exchange at long range", "method": {"name": "a long-range corrected hybrid, starting from the crystal as relaxed in r²SCAN", "program": "dft", "settings": {"hybrid": "CAM-B3LYP"}, "run_in": "CAM-B3LYP", "as_run": ["The DFT code calculated the crystal as relaxed in r²SCAN, with no atom moved, in CAM-B3LYP, which has 19% exact exchange at short range and 65% at long range, with parameters fitted to molecules."], "in_general": "CAM-B3LYP (Yanai et al., 2004) and LC-ωPBE (Vydrov and Scuseria, 2006) lack a crystal's screening. Spin–orbit coupling and zero-point motion are left out. Allowing for those, in our tests CAM-B3LYP's gaps were 1 to 3 eV too wide in semiconductors and main-group oxides, and LC-ωPBE's 4 to 5, reaching 5 and 7 with partly filled d shells. CAM-B3LYP was within about 1 eV in alkali halides and alkaline-earth fluorides. The DFT code gives the levels and the moments. Our own scripts find the band edges, taking levels between the k-mesh's points from a like hybrid of shorter range."}, "notes": ["The DFT code calculated the crystal as relaxed in r²SCAN, with no atom moved, in CAM-B3LYP, which has 19% exact exchange at short range and 65% at long range, with parameters fitted to molecules."], "values": {"band_gap_by_CAM-B3LYP_in_eV": 6.15}, "structure": {"cell": {"a": 3.806, "c": 6.245}, "sites": [["Zn", "2b", "1/3", "2/3", 0], ["S", "2b", "1/3", "2/3", 0.3743]], "relaxed_in": "r²SCAN", "starting_structure": "a measured one from the Crystallography Open Database"}, "notes_on_the_results": {"notes": ["Band gap (CAM-B3LYP): 6.15 eV, direct, at Γ. r²SCAN's own gap is 2.78 eV, and direct."]}, "run_times": {"this_calculation": ["CAM-B3LYP single point (4 atoms, 144 k-points): 13 s on 16 vCPUs (Intel Xeon)."]}}